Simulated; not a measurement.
{"formula": "CuH", "space_group": "P6_3mc", "property": "relaxed structure and ground state", "method": {"name": "rVV10", "program": "VASP 6.6.1", "in_general": "The crystal is relaxed with density functional theory in VASP, a plane-wave PAW code, using rVV10, a nonlocal van der Waals functional, with spin. DFT starts from a learned potential's guess (PET-MAD or PET-OMat) where that lies near the starting structure, and from the starting structure too where the guess goes far. A few collinear magnetic orders are tried wherever a moment survives, and the relaxation keeps the starting symmetry unless such an order lowers it. All this is at 0 K, for perfectly ordered crystals, without zero-point energy, spin–orbit coupling or a Hubbard U. VASP gives the energies, forces and stresses, and our own optimiser moves the atoms and the cell, with the stress corrected for the finite cutoff."}, "values": {"volume_Å3_per_atom": 8.32, "density_g_per_cm3": 6.44, "formation_energy_eV_per_atom": 0.154, "band_gap_eV": 0.52, "least_direct_gap_eV": 1.67, "magnetic_order": "none"}, "structure": {"cell": {"a": 2.878, "c": 4.64}, "sites": [["Cu", "2b", "1/3", "2/3", 0], ["H", "2b", "1/3", "2/3", 0.3784]], "relaxed_in": "rVV10", "starting_structure": "a measured one from the Crystallography Open Database", "before_relaxation": {"space_group": "P6_3mc", "cell": {"a": 2.893, "c": 4.614}, "sites": [["Cu", "2b", "1/3", "2/3", 0], ["H", "2b", "1/3", "2/3", 0.385]]}}, "measured": ["Measured at an unlisted temperature: a = 2.893 Å and c = 4.614 Å (Wyckoff, Crystal Structures, volume 1, 1963; COD 9008866). The relaxed volume is 0.5% smaller. In the measured cell, the relaxed fractional coordinates put every atom within 0.02 Å of its measured place."], "notes_on_the_results": {"notes": ["Relaxed CuH: space group P6_3mc, 4 atoms in the primitive cell, 8.32 Å³ per atom, 6.44 g/cm³", "Neighbours: Cu has 4 H (3 at 1.75 and 1 at 1.76 Å) and 12 Cu (6 at 2.85 and 6 at 2.88 Å) [CuH₄ tetrahedron]. H has 4 Cu (3 at 1.75 and 1 at 1.76 Å).", "Formation energy: 0.154 eV per atom, from fcc Cu (space group Fm-3m) and H₂ molecules.", "Magnetism: no moments survive from a start with parallel spins.", "Band gap (rVV10): 0.52 eV, indirect, from a point near k = (0.25, 0.24, 0) to Γ. The least direct gap is 1.67 eV, at a point near k = (0.33, 0.32, 0). Here k is in the reciprocal axes of the conventional cell."]}, "run_times": {"this_calculation": ["VASP, rVV10 single point, 3 runs (4 atoms): from 12 s (196 k-points, spin-polarised, light settings) to 19 s (847 k-points) on 16 vCPUs, summing to 47 s.", "The learned potential PET-OMat, finite-difference Hessian to precondition DFT's relaxation (4 atoms): 9 s on 4 vCPUs (AMD EPYC).", "VASP, rVV10 relaxation (4 atoms, 320 k-points, 4 steps): 46 s on 16 vCPUs (AMD EPYC).", "VASP, rVV10 single point with band energies (4 atoms, 847 k-points, bands at 383 k-points): 46 s on 16 vCPUs (AMD EPYC).", "Together these used 38 vCPU-minutes."]}}